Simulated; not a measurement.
{"formula": "Cu2HfTe2Se", "space_group": "C2/m", "property": "electric field gradients and quadrupole couplings", "method": {"name": "r²SCAN", "program": "dft", "known_error": "In our tests on 74 crystals, 83 quadrupole couplings of various elements lay typically 10% from the measured ones, and within 25% four times in five, though small ones can be far off."}, "notes": ["The gradients are for atoms at rest. Vzz is the tensor's principal value of largest size. A coupling is the size of eQVzz/h, for the isotope's tabulated quadrupole moment Q (Stone, IAEA, INDC(NDS)-0833, 2021). A site's number counts its element's sites in the structure's order.", "Spin–orbit coupling is left out, which can move the gradients at and beside Hf and Te. In our tests it moved some heavy elements' by next to nothing, and Bi's in Bi₂Se₃ by over half.", "The remaining notes are on the crystal's structure and ground state.", "The ground state's two gaps alone don't show whether spin–orbit coupling has inverted the bands.", "r²SCAN puts Cu's and Ag's filled d levels too high, so such a compound's gap is typically 0.6 to 1.1 eV too narrow, and can close."], "structure": {"cell": {"a": 19.804, "b": 3.991, "c": 7.117, "beta": 97.13}, "sites": [["Cu", "4i", 0.0476, 0, 0.1499], ["Cu", "4i", 0.2877, 0, 0.5531], ["Hf", "4i", 0.3452, 0, 0.941], ["Te", "4i", 0.086, 0, 0.8214], ["Te", "4i", 0.4169, 0, 0.6324], ["Se", "4i", 0.2466, 0, 0.2162]], "relaxed_in": "r²SCAN", "starting_structure": "a calculated one from the Open Quantum Materials Database"}, "values": {"sites": {"Cu1": {"Vzz_1e21_V_per_m2": 3.46, "asymmetry": 0.34, "Vzz_axis": "at 37° to its shortest bond (to Te)", "isotope": "63Cu", "quadrupole_coupling_size_MHz": 18.4, "highest_NQR_line_MHz": 9.37}, "Cu2": {"Vzz_1e21_V_per_m2": -4.65, "asymmetry": 0.38, "Vzz_axis": "towards a neighbouring Te", "isotope": "63Cu", "quadrupole_coupling_size_MHz": 24.8, "highest_NQR_line_MHz": 12.7}, "Hf": {"Vzz_1e21_V_per_m2": -11.8, "asymmetry": 0.26, "isotope": "177Hf", "quadrupole_coupling_size_MHz": 962, "highest_NQR_line_MHz": 205}, "Te1": {"Vzz_1e21_V_per_m2": 13.9, "asymmetry": 0.48}, "Te2": {"Vzz_1e21_V_per_m2": -18.9, "asymmetry": 0.78}, "Se": {"Vzz_1e21_V_per_m2": -11.1, "asymmetry": 0.57}}}, "ground_state": {"method": "r²SCAN", "program": "dft", "energy_above_hull_meV_per_atom": 66, "magnetic_order": "none"}, "notes_on_the_results": {"notes": ["By Löwdin's projections, Cu1's d orbitals hold 9.77 electrons, and dxy + dx²−y² − (dxz + dyz)/2 − dz² is +0.05, with z along the axis of Vzz; Cu2's d orbitals hold 9.81 electrons, and dxy + dx²−y² − (dxz + dyz)/2 − dz² is 0.00, with z along the axis of Vzz. These counts move charge from anions to cations, so they compare only between sites with like neighbours, and to about 0.03 electron. A positive imbalance makes Vzz more positive, but uneven p orbitals, which aren't counted, often outweigh it."]}, "run_times": {"this_property": ["r²SCAN single point with electric field gradients (12 atoms, 144 k-points): 43 s on 4 vCPUs (Intel Xeon).", "r²SCAN single point (12 atoms, 144 k-points): 53 s on 4 vCPUs (Intel Xeon).", "Together these used 6.4 vCPU-minutes."]}}